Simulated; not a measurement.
{"formula": "Ag2HgSnSe2S2", "space_group": "C2", "property": "second-order optical susceptibility", "method": {"name": "r²SCAN perturbation theory to third order, for the electrons at low frequency with the ions held, on the structure from r²SCAN+rVV10", "program": "The DFT code, with our own scripts for the figures over directions", "known_error": "The error of these figures isn't known, since our tests against measurement counted no such run."}, "notes": ["The response has local fields but no excitons, and keeps r²SCAN's own gap, which is about 0.2 eV on its k-mesh, though a mesh can miss the band edges.", "Where a cation has a lone pair, as Pb, Bi and Sn can, r²SCAN can greatly overstate the polar distortion, as it did in PbTiO₃ and Sn₂P₂S₆.", "The values leave out spin–orbit coupling.", "The remaining notes are on the crystal's structure and ground state.", "The ground state's two gaps alone don't show whether spin–orbit coupling has inverted the bands.", "r²SCAN+rVV10 puts Cu's and Ag's filled d levels too high, so such a compound's gap is typically 0.6 to 1.1 eV too narrow, and can close."], "structure": {"cell": {"a": 13.379, "b": 5.81, "c": 5.873, "beta": 115.6}, "sites": [["Ag", "4c", 0.2463, 0, 0.2898], ["Hg", "2a", 0, 0.5577, 0], ["Sn", "2b", 0, 0.0416, 0.5], ["Se", "4c", 0.1335, 0.7855, 0.8565], ["S", "4c", 0.1155, 0.2673, 0.3618]], "relaxed_in": "r²SCAN+rVV10", "starting_structure": "a calculated one from the Open Quantum Materials Database"}, "values": {"powder_d_pm_per_V": null, "largest_d_with_pump_and_harmonic_polarised_alike_pm_per_V": null}, "ground_state": {"method": "r²SCAN+rVV10", "program": "dft", "energy_above_hull_meV_per_atom": 29, "magnetic_order": "none"}, "notes_on_the_results": {"notes": ["This run failed a check, so its figures are only in these notes, as calculated, and aren't given as values. In r²SCAN+rVV10 the gap is only 0.20 eV, which is too small for us to rely on a response of third order. In r²SCAN+rVV10 the least direct gap is only 0.20 eV, which is too small for us to rely on a response of third order.", "d = χ⁽²⁾/2 in pm/V, with x along a, y along b and z normal to both: d₁₆ = −453, d₂₃ = −154, d₂₂ = +101, d₁₄ = −49.3, and symmetry gives the rest.", "Kurtz and Perry's root mean square over orientations, as for a powder, is 317 pm/V. With the pump and its harmonic polarised alike, d reaches 513 pm/V, at θ = 82° from z and φ = 34° from x.", "The electrons' refractive index at low frequency is 3.091 for light polarised at θ = 86° from z and φ = 180° from x; 3.208 along b; 3.244 at θ = 4° from z and φ = 0° from x (x lies along a, and z is normal to a and b). Miller's ratio, the powder's d over the cube of the mean susceptibility of 9.12, is 0.417 pm/V. The run bounds its own numerical error at 1.13 pm/V in an entry of d."]}, "run_times": {"this_property": ["r²SCAN DFPT Raman tensors and χ⁽²⁾ with their ground state (8 atoms, 4×4×4 k-mesh, 8×8×8 k-mesh for the density and further k-points of its own for the field's response): 36 min on 16 vCPUs (AMD EPYC)."]}}